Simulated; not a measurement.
{"formula": "Zn2InTaN4", "space_group": "Pmn2_1", "property": "infrared spectrum", "method": {"name": "r²SCAN, from the harmonic vibrations at Γ and the Born charges", "program": "dft", "known_error": "In our tests of r²SCAN on 200 measured infrared and Raman lines of 41 crystals, half of the frequencies were within 1.6% and nine in ten within 7%, soft ones worst, but no intensity was compared with a measurement."}, "notes": ["By symmetry, the optical modes are 10A2, seen in Raman spectra alone; and 13A1 + 9B1 + 13B2, seen in both Raman and infrared spectra.", "Only a few kinds of bond are examined in naming a mode's motion, so it may also stretch others.", "The lines are at their harmonic, transverse frequencies. Stability away from Γ wasn't calculated. Intensities are areas, averaged over directions and for a mole of the formula as it's written. A relative one has the largest as 100, and is null where symmetry forbids the line. Brackets give the direction of the field that is absorbed. Only the main shares of the kinetic energy are given.", "The values leave out spin–orbit coupling.", "The remaining notes are on the crystal's structure and ground state.", "The gap in r²SCAN is typically 20 to 30% too narrow, by our tests."], "values": {"infrared_active_lines": 35, "strongest_line_cm-1": 648, "its_intensity_km_per_mol": 1923, "total_intensity_km_per_mol": 7953, "highest_polar_longitudinal_frequency_cm-1": 815, "lines": [{"frequency_cm-1": 87, "symmetry": "A2", "relative_intensity": null, "raman_active": true, "kinetic_energy": "In 51%, Ta 41%"}, {"frequency_cm-1": 102, "symmetry": "A1 (∥ c)", "relative_intensity": 0, "raman_active": true, "kinetic_energy": "In 49%, Zn 33%"}, {"frequency_cm-1": 111, "symmetry": "A2", "relative_intensity": null, "raman_active": true, "kinetic_energy": "Zn 91%"}, {"frequency_cm-1": 112, "symmetry": "B2 (∥ b)", "relative_intensity": 0, "raman_active": true, "kinetic_energy": "In 62%, Ta 30%"}, {"frequency_cm-1": 120, "symmetry": "A1 (∥ c)", "relative_intensity": 0, "raman_active": true, "kinetic_energy": "Ta 60%, In 25%"}, {"frequency_cm-1": 130, "symmetry": "B2 (∥ b)", "relative_intensity": 0, "raman_active": true, "kinetic_energy": "Ta 42%, Zn 39%"}, {"frequency_cm-1": 136, "symmetry": "B1 (∥ a)", "relative_intensity": 0, "raman_active": true, "kinetic_energy": "Zn 59%, In 33%"}, {"frequency_cm-1": 137, "symmetry": "A2", "relative_intensity": null, "raman_active": true, "kinetic_energy": "Zn 92%"}, {"frequency_cm-1": 146, "symmetry": "B1 (∥ a)", "relative_intensity": 0, "raman_active": true, "kinetic_energy": "Zn 78%"}, {"frequency_cm-1": 159, "symmetry": "B2 (∥ b)", "relative_intensity": 1, "raman_active": true, "kinetic_energy": "In 60%, Ta 33%"}, {"frequency_cm-1": 159, "symmetry": "A1 (∥ c)", "relative_intensity": 1, "raman_active": true, "kinetic_energy": "In 63%, Zn 21%"}, {"frequency_cm-1": 169, "symmetry": "B1 (∥ a)", "relative_intensity": 0, "raman_active": true, "kinetic_energy": "Zn 79%"}, {"frequency_cm-1": 170, "symmetry": "A2", "relative_intensity": null, "raman_active": true, "kinetic_energy": "Zn 89%"}, {"frequency_cm-1": 171, "symmetry": "A1 (∥ c)", "relative_intensity": 2, "raman_active": true, "kinetic_energy": "Zn 66%, Ta 27%"}, {"frequency_cm-1": 192, "symmetry": "B2 (∥ b)", "relative_intensity": 1, "raman_active": true, "kinetic_energy": "Zn 92%"}, {"frequency_cm-1": 198, "symmetry": "A2", "relative_intensity": null, "raman_active": true, "kinetic_energy": "Ta 44%, In 38%"}, {"frequency_cm-1": 199, "symmetry": "A1 (∥ c)", "relative_intensity": 3, "raman_active": true, "kinetic_energy": "Zn 74%, Ta 16%"}, {"frequency_cm-1": 209, "symmetry": "B2 (∥ b)", "relative_intensity": 3, "raman_active": true, "kinetic_energy": "Zn 68%, Ta 17%"}, {"frequency_cm-1": 220, "symmetry": "B1 (∥ a)", "relative_intensity": 4, "raman_active": true, "kinetic_energy": "Zn 44%, In 29%, Ta 25%"}, {"frequency_cm-1": 222, "symmetry": "A1 (∥ c)", "relative_intensity": 2, "raman_active": true, "kinetic_energy": "Zn 63%, Ta 18%, In 18%"}, {"frequency_cm-1": 229, "symmetry": "B2 (∥ b)", "relative_intensity": 0, "raman_active": true, "kinetic_energy": "Zn 61%, In 19%, Ta 18%"}, {"frequency_cm-1": 387, "symmetry": "A2", "relative_intensity": null, "raman_active": true, "kinetic_energy": "N 91%", "motion": "stretches Zn–N"}, {"frequency_cm-1": 409, "symmetry": "B1 (∥ a)", "relative_intensity": 32, "raman_active": true, "kinetic_energy": "N 91%", "motion": "stretches Zn–N"}, {"frequency_cm-1": 433, "symmetry": "A1 (∥ c)", "relative_intensity": 45, "raman_active": true, "kinetic_energy": "N 91%", "motion": "stretches Zn–N"}, {"frequency_cm-1": 442, "symmetry": "B2 (∥ b)", "relative_intensity": 25, "raman_active": true, "kinetic_energy": "N 93%", "motion": "stretches Zn–N"}, {"frequency_cm-1": 454, "symmetry": "A1 (∥ c)", "relative_intensity": 21, "raman_active": true, "kinetic_energy": "N 92%"}, {"frequency_cm-1": 454, "symmetry": "A2", "relative_intensity": null, "raman_active": true, "kinetic_energy": "N 94%", "motion": "stretches Zn–N"}, {"frequency_cm-1": 475, "symmetry": "B2 (∥ b)", "relative_intensity": 23, "raman_active": true, "kinetic_energy": "N 94%"}, {"frequency_cm-1": 478, "symmetry": "B1 (∥ a)", "relative_intensity": 0, "raman_active": true, "kinetic_energy": "N 100%", "motion": "stretches Zn–N"}, {"frequency_cm-1": 481, "symmetry": "A2", "relative_intensity": null, "raman_active": true, "kinetic_energy": "N 95%", "motion": "stretches Zn–N"}, {"frequency_cm-1": 484, "symmetry": "B1 (∥ a)", "relative_intensity": 0, "raman_active": true, "kinetic_energy": "N 93%", "motion": "stretches Zn–N"}, {"frequency_cm-1": 509, "symmetry": "B1 (∥ a)", "relative_intensity": 2, "raman_active": true, "kinetic_energy": "N 96%", "motion": "stretches Zn–N"}, {"frequency_cm-1": 512, "symmetry": "A1 (∥ c)", "relative_intensity": 0, "raman_active": true, "kinetic_energy": "N 97%"}, {"frequency_cm-1": 513, "symmetry": "A2", "relative_intensity": null, "raman_active": true, "kinetic_energy": "N 94%", "motion": "stretches Zn–N"}, {"frequency_cm-1": 527, "symmetry": "B2 (∥ b)", "relative_intensity": 3, "raman_active": true, "kinetic_energy": "N 97%", "motion": "stretches Zn–N"}, {"frequency_cm-1": 535, "symmetry": "B2 (∥ b)", "relative_intensity": 18, "raman_active": true, "kinetic_energy": "N 96%"}, {"frequency_cm-1": 550, "symmetry": "A1 (∥ c)", "relative_intensity": 0, "raman_active": true, "kinetic_energy": "N 99%"}, {"frequency_cm-1": 648, "symmetry": "B1 (∥ a)", "relative_intensity": 100, "raman_active": true, "kinetic_energy": "N 92%", "motion": "stretches Ta–N"}, {"frequency_cm-1": 648, "symmetry": "A1 (∥ c)", "relative_intensity": 19, "raman_active": true, "kinetic_energy": "N 93%", "motion": "stretches Ta–N"}, {"frequency_cm-1": 665, "symmetry": "A1 (∥ c)", "relative_intensity": 62, "raman_active": true, "kinetic_energy": "N 94%", "motion": "stretches Ta–N"}, {"frequency_cm-1": 672, "symmetry": "B2 (∥ b)", "relative_intensity": 15, "raman_active": true, "kinetic_energy": "N 93%", "motion": "stretches Ta–N"}, {"frequency_cm-1": 677, "symmetry": "A2", "relative_intensity": null, "raman_active": true, "kinetic_energy": "N 92%", "motion": "stretches Ta–N"}, {"frequency_cm-1": 710, "symmetry": "B2 (∥ b)", "relative_intensity": 30, "raman_active": true, "kinetic_energy": "N 94%", "motion": "stretches Ta–N"}, {"frequency_cm-1": 811, "symmetry": "A1 (∥ c)", "relative_intensity": 0, "raman_active": true, "kinetic_energy": "N 100%", "motion": "stretches Ta–N"}, {"frequency_cm-1": 815, "symmetry": "B2 (∥ b)", "relative_intensity": 0, "raman_active": true, "kinetic_energy": "N 99%", "motion": "stretches Ta–N"}]}, "structure": {"cell": {"a": 6.777, "b": 5.769, "c": 5.419}, "sites": [["Zn", "4b", 0.249, 0.1678, 0], ["In", "2a", 0, 0.3282, 0.4992], ["Ta", "2a", 0, 0.6768, 0.0015], ["N", "2a", 0, 0.3522, 0.8986], ["N", "2a", 0, 0.6815, 0.3596], ["N", "4b", 0.2342, 0.8355, 0.8777]], "relaxed_in": "r²SCAN", "starting_structure": "a calculated one from the Alexandria database"}, "ground_state": {"method": "r²SCAN", "program": "dft", "energy_above_hull_meV_per_atom": 0, "magnetic_order": "none"}, "notes_on_the_results": {"notes": ["The Born charges, as means over directions and each element's atoms, are 2.13 for Zn, 3.08 for In, 3.59 for Ta and −2.73 for N. A line's dipole needn't follow from the mean Born charges, since their principal values run from −4.47 to −1.85 for N."]}, "run_times": {"this_property": ["r²SCAN DFPT Γ-point phonons, permittivity and Born charges with their ground state (16 atoms, 72 k-points, further k-points of its own for the field's response): 72 s on 16 vCPUs (Intel Xeon)."]}}